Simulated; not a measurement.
{"formula": "Mn5Co6Al", "space_group": "Cmmm", "property": "magnetic moments under pressure", "method": {"name": "r²SCAN, from cells of slightly less and more volume with the shape and atoms relaxed, at 0 K", "program": "dft", "known_error": "In our tests of r²SCAN on three strongly magnetic metals, the net moment's fall with pressure was within 12% of the measured one in two of them, but three times too small in YFe₂, and in 29 crystals whose d ln m/d ln V was 1 or more, another meta-GGA found no magnetic order in half, and typically differed by a factor of two in the rest."}, "notes": ["r²SCAN can give V, Cr or Mn moments that are too large, or that the real metal lacks, and may then make it far too soft. In one test, on ten metals in which a third or more of the atoms were of those elements and had at least 1 μB, three bulk moduli were 24 to 43% below the measured ones, and the rest within 18%.", "The remaining notes are on the crystal's structure and ground state.", "r²SCAN puts the magnetic metals Cr, Fe and Co too low in energy beside many of their compounds, so one that has been made can seem unstable, most of all where that element is among its competing phases.", "r²SCAN can give a metal moments that are too large, or that the real one lacks, and can choose the wrong order."], "values": {"log_moment_slope_with_log_volume": 0.3, "hydrostatic_bulk_modulus_GPa": 203}, "structure": {"cell": {"a": 4.005, "b": 12.028, "c": 5.683}, "sites": [["Mn", "2a", 0, 0, 0], ["Mn", "4i", 0, 0.3335, 0], ["Mn", "4j", 0, 0.3354, 0.5], ["Co", "4l", 0, 0.5, 0.244], ["Co", "8n", 0, 0.1682, 0.2484], ["Al", "2d", 0, 0, 0.5]], "relaxed_in": "r²SCAN", "starting_structure": "a calculated one from the Alexandria database"}, "ground_state": {"method": "r²SCAN", "program": "dft", "energy_above_hull_meV_per_atom": 50, "magnetic_order": "ferromagnetic"}, "notes_on_the_results": {"notes": ["With 2% less and more volume (steps of 0.02 in ln V), and the shape and atoms relaxed, in the same magnetic order, the pressure changes by +4.28 and −3.86 GPa, which is a bulk modulus of 203 GPa. Each 1% of volume changes a by 0.33%, b by 0.33% and c by 0.34%.", "The integral of the spin density's size, which is 1.93 μB per atom, changes by −0.60% when squeezed and by +0.62% when stretched, so d ln m/d ln V is 0.30. The net moment changes by −0.008 and +0.015 μB per formula unit."]}, "run_times": {"this_property": ["r²SCAN relaxation in a fixed cell, 6 runs (12 atoms, 576 k-points, spin-polarised): from 28 s (2 steps) to 37 s (3 steps) on 16 vCPUs (AMD EPYC), summing to 3.2 min."]}}